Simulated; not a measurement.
{"formula": "AgMnSe2", "space_group": "P-3m1", "property": "orbital make-up of the electronic states", "method": {"name": "r²SCAN, with Löwdin's projections of the states", "program": "our DFT code", "known_error": "In our tests on 61 crystals, our DFT code and VASP agreed within 0.05 eV on a centre and 1 point on a share nine times in ten, but another choice of orbitals often changes a share by 10 to 60% of itself, and typically moves a centre by 0.1 eV, or by 0.3 for an early metal's d and 0.7 for a metal's p."}, "notes": ["Our DFT code projects the states on free atoms' orbitals, made orthogonal by Löwdin's method, and our own script averages over energy, so counts and shares are approximate.", "A shell's centre is the mean energy of the middle 80% of its filled states, over all its element's atoms, and its marks are the means around their 10% and 90% points. Its count includes its share of the bonds, so a formally empty shell has one too.", "Energies are from the Fermi level, and states are counted down to −12 eV, or −17 for Se 4p. A shell may have gaps between its marks, so its centre is a mean and needn't be a level. Weight in a distant band can pull a mark far out, and the centre too.", "Densities of states are of both spins, and are converged to about 5%, except beside narrow peaks and in dips. Those at the Fermi level are averaged over about 0.1 eV, so beside a steep edge they take in its tail.", "The rest of the states lies in shells that aren't named, such as most elements' outer s, or in no orbital, as between the atoms. Most metals' empty p shells aren't projected on, so their neighbours' counts and shares take in part of that weight.", "These states are calculated without spin–orbit coupling, which would split Se 4p.", "The remaining notes are on the crystal's structure and ground state.", "Without a U, r²SCAN can turn an insulating sulfide or selenide with moments into a metal, as r²SCAN did GaV₄S₈ in our tests, though most such metals had no gap in HSE06 either.", "r²SCAN can give a metal moments that are too large, or that the real one lacks, and can choose the wrong order."], "caution": "The crystal's structure or ground state is in some doubt; see the notes after the results.", "values": {"filled_shells": {"Ag 4d": {"electrons_per_atom": 9.8, "centre_eV": -3.96, "lower_mark_eV": -5.0, "upper_mark_eV": -2.4}, "Mn 3d": {"electrons_per_atom": 5.3, "centre_eV": -3.45, "lower_mark_eV": -4.8, "upper_mark_eV": -1.7}, "Se 4p": {"electrons_per_atom": 4.8, "centre_eV": -3.27, "lower_mark_eV": -5.5, "upper_mark_eV": -0.8}}, "states_at_the_fermi_level_per_eV_per_atom": 0.34, "mean_states_per_eV_per_atom_in_ranges_from_the_fermi_level": {"−1.5 to 0 eV": 0.53, "−0.3 to 0 eV": 0.38, "0 to 0.3 eV": 0.36, "0 to 1.5 eV": 0.23}, "shares_at_the_fermi_level_percent": {"Se 4p": 67, "Mn 3d": 19, "Ag 4d": 8, "the rest": 6}, "states_at_the_fermi_level_per_eV_per_atom_of_its_element": {"Ag 4d": 0.11, "Mn 3d": 0.26, "Se 4p": 0.46}}, "structure": {"cell": {"a": 3.82, "c": 6.427}, "sites": [["Ag", "1a", 0, 0, 0], ["Mn", "1b", 0, 0, 0.5], ["Se", "2d", "1/3", "2/3", 0.2766]], "relaxed_in": "r²SCAN", "starting_structure": "a calculated one from the Alexandria database"}, "ground_state": {"method": "r²SCAN", "program": "our DFT code", "energy_above_hull_meV_per_atom": 26, "magnetic_order": "ferromagnetic"}, "notes_on_the_results": {"notes": ["Within 1.5 eV of the Fermi level the density of states, per eV and atom and averaged over about 0.1 eV, is highest (0.83) at the lower end of that range. Within 1.5 eV of the Fermi level it is lowest (0.013) at +1.00 eV.", "The remaining notes are on the crystal's structure and ground state.", "The Mn ions lie on a symmetry axis and, by a rough count from the net moment, may have their d level partly filled, and no run started from a Jahn–Teller distortion that alternates from ion to ion. So r²SCAN could have missed a gap that needs such a distortion, or an order of the orbitals or charges."]}, "run_times": {"this_property": ["Our DFT code, r²SCAN single point with density of states (4 atoms, 726 k-points, 4,000-point k-mesh for the density of states, spin-polarised): 21 s on 16 vCPUs (Intel Xeon)."]}}